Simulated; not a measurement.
{"film": "amorphous In–Si–Zn oxide (In:Si:Zn = 3:1:2)", "defect": "a proton", "series": "Protons in whole cells of amorphous oxides, from film to film", "method": "Plane-wave PAW DFT in our DFT code, at the one k-point (¼, ¼, ¼) and at the film's own fixed lattice. r²SCAN found the structures, with the middle of a smooth cutoff at 330 eV in the searches and then at 540 eV. HSE06, DD-PBE0 and HISS are single points at those structures, at 510 eV. DD-PBE0 has 1/ε∞ = 0.282 of exact exchange, by the film's calculated ε∞, and HISS is a double range-separated hybrid. An even number of electrons was relaxed without spin, and then tested for a lower magnetic state in r²SCAN, but not in the hybrids. \"HSE06, relaxed\" has each structure converged again in HSE06. The search alone was at the k-point (½, ½, ½). A site is named by the metals about its O in the perfect film. The proton was relaxed from three starts on every O, and from more on the lower ones, with no anneal of the film. The hydride was relaxed in holes throughout the cell, and again about the lowest. A minimum or a hop wasn't kept if its atoms that move over 0.5 Å are 20 or more, and form a chain across the cell, and so join their own images. A glass can relax for good when it's disturbed. So at low or limiting minima the defect was undone and the film relaxed, and any gain of over 0.05 eV was added back there, and at each minimum that is nearer to that film than to the first. That test can miss a gain, so a low site may still owe some of its depth to one. It can also find a gain that a form hadn't taken, which puts that form too high. At −1, H was also searched throughout the cell as a hydroxyl beside two electrons that metals trap, mostly by drawing two metals together as the O between them made way, or by making room for a lone pair on any Sn, Sb or Ge. That search was at (¼, ¼, ¼), and passed over any form whose undoing left the glass itself lower. Each such form has its own correction for images. It had no hops, so how fast it arises is unknown. Hops between those minima were then tried in rounds, the likeliest to carry the flow first, by nudged elastic bands or from guessed saddles, and each saddle was converged and relaxed down both sides. It gets the lesser of their gains, and lies no lower than either. A converged elastic band also joins its own ends, at its top, and a low one that failed to was run longer, with twice the images. A band can step over a narrow saddle or a gain, or pass through a minimum or a hop that spans the cell, and so may join its ends too low. The search paired only minima whose O lie within 3.5 Å in the perfect film, and tried at most two hops between two O. But the film can shift two O together, so a last stage also allowed pairs whose O lie further apart, and any hop that was guessed to be low. It tried those that were likely to lower the way across, in up to six rounds. The long-range barrier is the top of the lowest way that was found from a site to its own periodic image, over the cell's lowest site, without the zero-point energy. The diffusivity D is that of one defect in equilibrium on the whole periodic network, as the mean of three axes. The search aims at the lowest way in any direction, so D is often that of one channel, which repeats from cell to cell. Rates are from harmonic transition-state theory with quantum modes and no thermal expansion, times Skodje and Truhlar's tunnelling factor for a parabolic barrier. A prefactor is one saddle's rate divided by exp(−barrier/kT), so it includes the zero-point energy, which the barrier leaves out. Every method's rate has r²SCAN's prefactor, in which any other mode within 15 cm⁻¹ of zero counts as 15. The modes are the whole cell's, at the search's settings. A site's share of the time includes its vibrations' free energy, and a rate from the lowest site counts only for that site's share. Only the sites and saddles that matter most were converged at 540 eV, and have their own hybrids and modes. The rest keep the search's energies, moved as those moved on average, though a hybrid can reorder them by a few tenths of an eV. A step's free energy is never taken as lower than that of either end. Where unconverged minima more than halved D in that way, the weightiest were converged too. A missed hop would make D too low, and a missed deeper site too high. A real film also has rarer and deeper sites than one cell, and other defects that trap, so fewer defects should move more slowly there. A formation energy has the Fermi level at the same method's conduction edge, with the atoms at rest, counts O from ½O₂ and H from ½H₂, and has Kumagai and Oba's correction for a charge's images, as the mean over the cell's converged structures at that charge. The level is the Fermi level at which the lowest forms that were found at the two charges tie, wherever they lie in the cell. It's counted from that edge, so one in the gap is negative. D at the edge is for the Fermi level at the conduction edge, if the proton freely becomes the cell's lowest hydride or, where that was searched, its lowest hydroxyl beside two trapped electrons, which are assumed not to move. It counts H's own three modes in each. A hydride can in fact hop, which may raise it by several decades where the (+1/−1) level is in the gap, while a lower form at −1 would lower it. A metal counts as bonded to O and to H within 2.65 and 2.45 Å for In, 2.15 and 1.95 Å for Si and 2.5 and 2.25 Å for Zn. A bond to O is broken or made if it passes that by 0.15 Å on both sides.", "film's_making": "The film is modelled by 6 cubic and periodic cells of 145 atoms, with no surface and no hydrogen of their own. They're fully oxidised (In at +3, Si at +4, Zn at +2), so no cation dopes them, and they have no carriers. A learned potential cooled each from a melt, at 30 K/ps from 1,900 to 700 K, at no pressure. Its cations began mixed at random, and cells so small can't show whether they would separate. r²SCAN relaxed the cells to zero pressure, though a cube keeps a shear stress, mostly of 1 to 2 GPa, and aged them: it put a vacancy (neutral, and +2) or a proton at each O, or a hydride beside each metal atom, relaxed, undid that and relaxed again, and kept forms that were over 0.04 eV lower with no O–O or metal–metal bond. A wider search can still find lower ones. A sputtered or ALD film isn't made so, and its structure may differ.", "known_errors": "The following tests are of the same methods in amorphous In–Ga–Zn oxides, and not in this film. In six cells of different compositions, r²SCAN's search went on with more starts at every O and about 70% more hops, but within its limits on which minima it pairs. That moved the barrier by at most 0.04 eV (3%), and D at 300 °C by at most 0.4 of a decade. An anneal by a learned potential, of 32 ps at up to 900 K, then led to a deeper site in two, by 0.12 and 0.18 eV (9 and 15% of the barrier, and about a decade in D), or in all six, by up to 0.5, if changes that span the cell count. In 14 cells the lowest site and the two weightiest saddles were converged again in a cell eight times as large, in r²SCAN at the lower cutoff and with no new search. The heights of 27 saddles moved by 0.12 eV (root mean square; 9% of the mean barrier), and by up to 0.3, while 1 didn't converge. None of those cells was of lowered density. Some of a site's depth in a hybrid may be a gain of the film's that r²SCAN lacks. The remaining tests were of single hops in such films. At the full cutoff and with opposite finite differences, 12 hops' r²SCAN prefactors moved by 0.08 of a decade (root mean square; 20%), but the harmonic approximation itself wasn't tested. At the same structures, 31 r²SCAN barriers differed in VASP by 0.05 eV (root mean square; 6%). Against the RPA at the same structures, 36 barriers of defects with H were on average 12% lower in r²SCAN, and 7 to 8% in HSE06 and DD-PBE0, while HISS's scattered by 12%. For 24 of bare vacancies, the root mean square difference was 5% in HSE06 and DD-PBE0, 10% in r²SCAN and 14% in HISS.", "lab_check": "Nothing that this method gives for defects in this film has been checked against measurements. Against six measured amorphous oxides with Sn or Mg, HSE06's gaps were on average 31% too narrow, and HISS's and DD-PBE0's 12 and 15% off (root mean squares). What follows is of the same method in oxides of In, Ga and Zn alone. For H⁺ in crystalline In₂O₃, HSE06's diffusivity at 450 °C was 6 times the measured one, within our bar of 30 times, but its activation energy was 44% (0.21 eV) too high, which misses our bar of 25%. In amorphous InGaZnO₄, HSE06's diffusivity (a geometric mean of eight cells) was off from four measured ones by a factor of 12 (from the logarithms' root mean square), within the bar of 30, being about 12 times too low at 100 °C and 19 times too high at 400. Its activation energy was 54% (0.44 eV) over the slope through those four, which misses the bar of 25%, and the other methods' were 46 to 68% over. The search was widened after the first comparison, in which HSE06 had a factor of 14 and 61%. The four are from one study, by way of a later paper's figure, of films rich in H whose ratio we took to be 1:1:1, and don't lie on one line: deuterium's slope up to 200 °C is 0.89 eV, and H's from 300 °C is 1.29. In crystalline ZnO, where we set no bar as measured slopes disagree, HSE06's diffusivity at 300 °C was about 85 times two measured ones, which traps may lower. Models of films' anneals and transistors' drift that were built on like calculations have missed their tests against measurements.", "cell": {"name": "cell 5", "atoms": "In30 Si10 Zn20 O85", "side_Å": 12.23, "film's_density_g/cm³": 5.81, "defects_per_cm³": "5e+20"}, "search": "387 relaxations and 379 tried hops (19 of them in the last stage) gave 353 minima and 269 saddles that were kept. Of those, 8 sites and 11 tops were converged at 540 eV and kept, which in r²SCAN at 300 °C have 99% of the defect's time and 80% of the resistance. The main ones are given.", "lowest_sites": [{"site": "O 89 (In2Zn2)", "hydrogen": [{"nearest_O_Å": 0.985, "next_O_Å": 1.73, "between_those_O_Å": 2.7, "nearest_O's_metals": "Zn at 2.01 Å (4 O), In at 2.20 Å (6 O)", "Bader_charge_e": 0.59}], "film's_change": {"furthest_move": "Zn by 0.93 Å", "move_over_0.5_Å": "3 Zn, 6 O and 1 In", "bonds_broken": "4 In–O and 2 Zn–O", "bonds_made": "4 In–O and 3 Zn–O"}, "over_the_lowest_eV": {"r²SCAN": 0.0, "HSE06": 0.0, "DD-PBE0": 0.02, "HISS": 0.18, "HSE06, relaxed": 0.0}, "share_of_the_defect's_time_in_r²SCAN": {"100 °C": "50%", "400 °C": "28%"}}, {"site": "O 89 (In2Zn2)", "hydrogen": [{"nearest_O_Å": 0.986, "next_O_Å": 1.72, "between_those_O_Å": 2.69, "nearest_O's_metals": "Zn at 2.05 Å (4 O), In at 2.21 Å (6 O), In at 2.65 Å (7 O)", "Bader_charge_e": 0.6}], "film's_change": {"furthest_move": "Zn by 0.93 Å", "move_over_0.5_Å": "2 Zn, 5 O and 1 In", "bonds_broken": "2 In–O and 2 Zn–O", "bonds_made": "4 In–O and 2 Zn–O"}, "over_the_lowest_eV": {"r²SCAN": 0.02, "HSE06": 0.05, "DD-PBE0": 0.07, "HISS": 0.22, "HSE06, relaxed": 0.05}, "share_of_the_defect's_time_in_r²SCAN": {"100 °C": "21%", "400 °C": "16%"}}, {"site": "O 89 (In2Zn2)", "hydrogen": [{"nearest_O_Å": 0.993, "next_O_Å": 1.66, "between_those_O_Å": 2.64, "nearest_O's_metals": "Zn at 2.07 Å (4 O), Zn at 2.09 Å (4 O), In at 2.21 Å (6 O)", "Bader_charge_e": 0.6}], "film's_change": {"furthest_move": "In by 0.98 Å", "move_over_0.5_Å": "2 In and 3 O", "bonds_broken": "4 In–O", "bonds_made": "2 In–O and 2 Zn–O"}, "over_the_lowest_eV": {"r²SCAN": 0.07, "HSE06": 0.02, "DD-PBE0": 0.04, "HISS": 0.15, "HSE06, relaxed": 0.02}, "share_of_the_defect's_time_in_r²SCAN": {"100 °C": "27%", "400 °C": "42%"}}, {"site": "O 89 (In2Zn2)", "hydrogen": [{"nearest_O_Å": 0.992, "next_O_Å": 1.68, "between_those_O_Å": 2.65, "nearest_O's_metals": "Zn at 2.10 Å (4 O), In at 2.21 Å (6 O), In at 2.35 Å (6 O)", "Bader_charge_e": 0.61}], "film's_change": {"furthest_move": "Zn by 0.96 Å", "move_over_0.5_Å": "2 Zn and 1 O", "bonds_broken": "3 Zn–O", "bonds_made": "3 Zn–O"}, "over_the_lowest_eV": {"r²SCAN": 0.08, "HSE06": 0.02, "DD-PBE0": 0.01, "HISS": 0.0, "HSE06, relaxed": 0.01}, "share_of_the_defect's_time_in_r²SCAN": {"100 °C": "1%", "400 °C": "1%"}}, {"site": "O 115 (In2Zn2)", "hydrogen": [{"nearest_O_Å": 0.985, "next_O_Å": 1.84, "between_those_O_Å": 2.82, "nearest_O's_metals": "Zn at 2.04 Å (5 O), Zn at 2.22 Å (5 O), In at 2.30 Å (6 O)", "Bader_charge_e": 0.6}], "film's_change": {"furthest_move": "O by 1.13 Å", "move_over_0.5_Å": "4 O, 3 In and 2 Zn", "bonds_broken": "6 In–O", "bonds_made": "4 In–O and 1 Zn–O"}, "over_the_lowest_eV": {"r²SCAN": 0.11, "HSE06": 0.01, "DD-PBE0": 0.0, "HISS": 0.01, "HSE06, relaxed": 0.01}, "share_of_the_defect's_time_in_r²SCAN": {"100 °C": "0%", "400 °C": "1%"}}], "lowest_way_across_in_r²SCAN": {"steps": 29, "sites": "O 99 (InSiZn), O 137 (SiZn2), O 134 (In2Zn), O 132 (In2Zn), O 87 (In2Zn2), O 89 (In2Zn2), O 136 (In2Zn), O 125 (InZn2), O 93 (In2Zn), O 80 (InSi), O 99 (InSiZn), O 129 (In2Zn2), O 99 (InSiZn)"}, "limiting_steps": [{"step": "the proton moves to another O", "top": "a saddle", "sites": ["InZn2", "In3"], "H_moves_Å": 2.28, "film's_change": {"furthest_move": "O by 0.52 Å", "move_over_0.5_Å": "1 O"}, "hydrogen": [{"nearest_O_Å": 1.129, "next_O_Å": 1.38, "between_those_O_Å": 2.42, "nearest_O's_metals": "In at 2.15 Å (5 O), In at 2.18 Å (5 O), In at 2.29 Å (6 O)", "Bader_charge_e": 0.61}], "atoms_within_3.5_Å_of_the_moving_H_xyz": "H 0.00 0.00 0.00; O 0.22 0.88 -0.67; O -0.85 -1.01 0.38; In -1.91 1.04 0.18; In 1.51 -0.41 -1.79; O 1.81 0.35 1.79; Zn -1.51 -1.61 -1.36; O 1.91 -1.84 -0.33; O -0.93 2.04 1.79; Zn -0.66 -2.26 1.86; O 0.11 -1.86 -2.49; O -2.75 -0.06 -1.49; Zn 2.22 -1.63 1.64; In 1.18 2.70 -1.39; Zn 0.44 0.17 3.28", "imaginary_wavenumber_cm⁻¹": 790, "over_the_lowest_site_eV": {"r²SCAN": 1.33, "HSE06": 1.3, "DD-PBE0": 1.32, "HISS": 1.41}, "prefactor_from_r²SCAN's_lowest_site_THz": {"100 °C": 1900.0, "200 °C": 960.0, "300 °C": 630.0, "400 °C": 470.0}, "share_of_the_network's_resistance_in_r²SCAN": {"100 °C": "34%", "400 °C": "18%"}, "sets_the_barrier_in": ["HSE06", "DD-PBE0", "HISS", "HSE06, relaxed"], "notes": ["Converging it again in HSE06 moved an atom by 0.6 Å, to another structure, so that has no value."]}, {"step": "the proton moves to another O", "top": "a saddle", "sites": ["SiZn2", "In2Zn"], "H_moves_Å": 2.03, "film's_change": {"furthest_move": "O by 0.48 Å"}, "hydrogen": [{"nearest_O_Å": 1.113, "next_O_Å": 1.36, "between_those_O_Å": 2.43, "nearest_O's_metals": "Si at 1.63 Å (4 O), Zn at 2.21 Å (5 O), Zn at 2.23 Å (5 O)", "Bader_charge_e": 0.64}], "atoms_within_3.5_Å_of_the_moving_H_xyz": "H 0.00 0.00 0.00; O 0.12 0.67 0.88; O 0.14 -1.08 -0.81; Zn 0.61 -1.44 1.32; Si 1.19 1.90 1.02; In -0.40 0.13 -2.51; O -1.62 1.55 -1.58; O -0.99 -1.33 2.36; Zn -1.42 0.64 2.49; O 1.76 2.39 -0.46; O -2.67 -1.37 -0.47; In -1.17 -2.65 -1.34; O 2.52 -1.19 1.76; O 3.14 0.21 -1.14; O 2.48 1.46 1.89; Zn -2.48 -1.99 1.33", "imaginary_wavenumber_cm⁻¹": 424, "over_the_lowest_site_eV": {"r²SCAN": 1.32, "HSE06": 1.34, "DD-PBE0": 1.38, "HISS": 1.52, "HSE06, relaxed": 1.34}, "prefactor_from_r²SCAN's_lowest_site_THz": {"100 °C": 1200.0, "200 °C": 620.0, "300 °C": 420.0, "400 °C": 320.0}, "share_of_the_network's_resistance_in_r²SCAN": {"100 °C": "29%", "400 °C": "15%"}}, {"step": "the proton turns on its O", "top": "a saddle", "sites": ["In2Zn2"], "H_moves_Å": 2.34, "film's_change": {"furthest_move": "O by 1.19 Å", "move_over_0.5_Å": "7 O and 2 In", "bonds_broken": "2 In–O and 2 Zn–O", "bonds_made": "5 In–O"}, "hydrogen": [{"nearest_O_Å": 0.97, "next_O_Å": 2.02, "between_those_O_Å": 2.7, "nearest_O's_metals": "Zn at 2.03 Å (4 O), In at 2.16 Å (6 O)", "Bader_charge_e": 0.52}], "atoms_within_3.5_Å_of_the_moving_H_xyz": "H 0.00 0.00 0.00; O 0.52 -0.76 0.32; O 0.58 1.93 0.10; Zn 1.63 -0.66 -1.38; In 1.14 0.62 1.86; In -1.81 0.29 -1.55; O -0.13 -0.44 -2.55; O -2.27 1.18 0.41; O -2.01 -1.71 -0.57; In -2.24 -0.73 1.40; O -0.81 0.45 2.73; Zn 2.20 2.32 -0.82; O 3.09 0.17 1.31; In -0.94 3.28 -0.33", "imaginary_wavenumber_cm⁻¹": 188, "over_the_lowest_site_eV": {"r²SCAN": 1.16, "HSE06": 1.16, "DD-PBE0": 1.17, "HISS": 1.26, "HSE06, relaxed": 1.16}, "prefactor_from_r²SCAN's_lowest_site_THz": {"100 °C": 160.0, "200 °C": 180.0, "300 °C": 200.0, "400 °C": 210.0}, "share_of_the_network's_resistance_in_r²SCAN": {"100 °C": "9%", "400 °C": "10%"}}, {"step": "the proton moves to another O, with its O–H bond whole at the top", "top": "a saddle", "sites": ["In2Zn2", "InSiZn"], "H_moves_Å": 1.65, "film's_change": {"furthest_move": "In by 1.09 Å", "move_over_0.5_Å": "2 In, 7 O and 1 Si", "bonds_broken": "4 In–O and 1 Zn–O", "bonds_made": "3 In–O and 1 Zn–O"}, "hydrogen": [{"nearest_O_Å": 0.973, "next_O_Å": 2.14, "between_those_O_Å": 2.61, "nearest_O's_metals": "Si at 1.65 Å (4 O), In at 2.26 Å (5 O)", "Bader_charge_e": 0.65}], "atoms_within_3.5_Å_of_the_moving_H_xyz": "H 0.00 0.00 0.00; O -0.03 -0.49 0.84; O -1.23 1.74 0.21; O 0.08 0.65 -2.13; Si 0.68 -1.97 0.96; Zn 0.08 2.31 -1.19; O 1.82 -1.93 -0.23; In -1.88 -0.12 2.08; O -0.47 -3.07 0.59; Si -1.24 0.21 -3.01; O -2.59 0.03 -2.07; Zn 1.24 -0.97 -2.98; O 1.81 0.13 2.86; Zn -2.73 1.75 -1.07; O -2.95 -1.55 0.79; O 1.84 2.54 1.41; O 2.92 -0.22 -1.88", "imaginary_wavenumber_cm⁻¹": 71, "over_the_lowest_site_eV": {"r²SCAN": 1.29, "HSE06": 1.36, "DD-PBE0": 1.39, "HISS": 1.57, "HSE06, relaxed": 1.34}, "prefactor_from_r²SCAN's_lowest_site_THz": {"100 °C": 73.0, "200 °C": 71.0, "300 °C": 71.0, "400 °C": 72.0}, "share_of_the_network's_resistance_in_r²SCAN": {"100 °C": "5%", "400 °C": "2%"}, "sets_the_barrier_in": ["r²SCAN"]}], "long-range_barrier_eV": {"r²SCAN": 1.29, "HSE06": 1.3, "DD-PBE0": 1.32, "HISS": 1.41, "HSE06, relaxed": 1.29}, "its_range_across_methods": {"eV": 0.13, "percent_of_their_mean": 10}, "that_barrier_plus_the_lowest_site's_formation_energy_eV": {"r²SCAN": -0.05, "HSE06": 0.15, "DD-PBE0": 0.57, "HISS": 0.52, "HSE06, relaxed": 0.2}, "level_(+1/−1)_between_the_lowest_forms,_with_H⁻_alone_at_−1,_from_the_conduction_edge_eV": {"r²SCAN": 0.93, "HSE06": 0.76, "DD-PBE0": 0.34, "HISS": 0.43, "HSE06, relaxed": 0.71}, "that_level_with_the_lower_of_H⁻_and_a_hydroxyl_beside_two_trapped_electrons_eV": {"r²SCAN": 0.62, "HSE06": 0.38, "DD-PBE0": -0.04, "HISS": 0.06, "HSE06, relaxed": 0.29}, "methods_agree_on_that_one's_sign": false, "note_on_it": "In r²SCAN it rests on a shallow trap, whose electrons the band may take in a larger cell.", "diffusivity": {"100 °C": {"log10_of_D_in_cm²/s": {"r²SCAN": -17.0, "HSE06": -17.2, "DD-PBE0": -17.3, "HISS": -17.7, "HSE06, relaxed": -17.1}, "range_in_decades": 0.7, "log10_of_D_at_the_edge": {"r²SCAN": -17.0, "HSE06": -17.2, "DD-PBE0": -17.5, "HISS": -17.7, "HSE06, relaxed": -17.1}, "proton's_over_deuteron's_in_r²SCAN": 2.4}, "200 °C": {"log10_of_D_in_cm²/s": {"r²SCAN": -13.7, "HSE06": -13.9, "DD-PBE0": -13.9, "HISS": -14.2, "HSE06, relaxed": -13.8}, "range_in_decades": 0.5, "log10_of_D_at_the_edge": {"r²SCAN": -13.7, "HSE06": -13.9, "DD-PBE0": -14.1, "HISS": -14.2, "HSE06, relaxed": -13.8}, "proton's_over_deuteron's_in_r²SCAN": 1.9}, "300 °C": {"log10_of_D_in_cm²/s": {"r²SCAN": -11.5, "HSE06": -11.7, "DD-PBE0": -11.7, "HSE06, relaxed": -11.6}, "range_in_decades": 0.3, "log10_of_D_at_the_edge": {"r²SCAN": -11.5, "HSE06": -11.7, "HSE06, relaxed": -11.6}, "proton's_over_deuteron's_in_r²SCAN": 1.7}, "400 °C": {"log10_of_D_in_cm²/s": {"r²SCAN": -10.1, "HSE06": -10.2, "DD-PBE0": -10.2, "HISS": -10.3, "HSE06, relaxed": -10.1}, "range_in_decades": 0.2, "log10_of_D_at_the_edge": {"r²SCAN": -10.1, "HSE06": -10.2, "DD-PBE0": -10.3, "HISS": -10.3, "HSE06, relaxed": -10.1}, "proton's_over_deuteron's_in_r²SCAN": 1.6}}, "Arrhenius_fit_of_D": {"activation_energy_eV": {"r²SCAN": 1.15, "HSE06": 1.17, "DD-PBE0": 1.17, "HISS": 1.23, "HSE06, relaxed": 1.16}, "log10_of_D0_in_cm²/s": {"r²SCAN": -1.4, "HSE06": -1.4, "DD-PBE0": -1.4, "HISS": -1.1, "HSE06, relaxed": -1.5}}, "notes": ["The defect was undone at 61 minima of charge +1, and the film gained under 0.05 eV at each.", "In relaxed HSE06 the barrier rests on a top that has only its HSE06 single point, moved as the others' were.", "At 1 of the converged sites and tops the run in relaxed HSE06 failed or moved away, so the HSE06 single point stands in, plus the others' mean change on relaxing."], "run_times": ["rough r²SCAN relaxations of a search, in our DFT code, 67 runs (145 atoms): 31 to 438 s each on 4 vCPUs (AMD EPYC, AMD EPYC 9755, Intel Xeon).", "rough r²SCAN searches for saddles, from guesses or nudged elastic bands, with their descents, in our DFT code, 378 runs (146 atoms): 70 to 2,510 s each on 4 vCPUs (AMD EPYC, AMD EPYC 9755, Intel Xeon).", "rough r²SCAN nudged elastic bands with twice the images, and their saddles and descents, in our DFT code, 2 runs (146 atoms): 751 to 1,186 s each on 8 vCPUs (AMD EPYC, AMD EPYC 9755).", "r²SCAN relaxation and single point, in our DFT code, 8 runs (146 atoms): 121 to 251 s each on 8 vCPUs (AMD EPYC, AMD EPYC 9755, Intel Xeon).", "single points in HSE06, DD-PBE0, HISS, with the search for lower states, in our DFT code, 19 runs (146 atoms): 35 to 72 s each on one H100.", "HSE06 relaxation and single point, in our DFT code, 8 runs (146 atoms): 20 to 26 s each on one H100.", "the whole cell's rough r²SCAN force constants, by finite differences, in our DFT code, 19 runs (146 atoms): 91 to 118 s each on one H100.", "r²SCAN saddle search and single point, in our DFT code, 11 runs (146 atoms): 164 to 511 s each on 8 vCPUs (AMD EPYC, AMD EPYC 9755, Intel Xeon).", "HSE06 saddle search and single point, in our DFT code, 11 runs (146 atoms): 24 to 51 s each on one H100.", "the molecule H₂ in each method, in our DFT code (2 atoms): 59 s on one H200."]}